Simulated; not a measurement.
{"material": "amorphous SiO₂/largely crystalline HfO₂ with an oxide layer of 50% Sn and 50% Sr", "family": "dipole layers between amorphous silica and largely crystalline hafnia", "design": {"dopant": "Sr", "codopant": "Sn", "share": 50}, "added_cations_1e14_per_cm2": {"Sn": 3.63, "Sr": 3.63}, "method": "Learned potentials made this structure. NEP89 quenched the two films, and PET-MAD relaxed them, and then, with every mass set to 25 u, melted the middle of the stack at 5000 K, held it at 3200 K for 4.5 ps, cooled it to 1400 K in 9 ps and then to 100 K, and relaxed it. r²SCAN at 500 eV (PAW, Γ point, dipole correction) then relaxed it for up to 12 steps, towards 0.12 eV/Å. Atoms tagged 0 stayed where the potentials put them, and those tagged 2 moved as one body. The undoped stacks' and crystalline oxides' values were calculated beforehand in the DFT code, with the same PAW files. A threshold shift is the vacuum step of a blank, which is the same stack with a layer of HfO₂, less this stack's.", "check_against_measurements": "This method missed its check: for six elements, differences between mean shifts were 0.32 V off, where 0.25 was allowed and predicting no change gives 0.44. That supports a large change's direction, and not its size. The other quantities are unchecked. No measured shift was compared for Sn. Measured with Sr alone, in other stacks: the most negative of five caps of unknown dose (Kirsch et al., Applied Physics Letters, 2008), whose shifts were 0.25 to 0.6 V in size (Sivasubramani et al., VLSI Symposium 2007).", "limits": "There is no silicon channel, gate metal or fixed charge, and the layer was put at the interface by hand. The potentials have no explicit long-range electrostatics. PET-MAD's energies favour large dipoles more than r²SCAN's do, so it probably exaggerates differences between layers. The slab's free faces can set its gap. The melt's height is fixed by an assumed volume for each oxide, which the added thickness mostly repeats.", "note": "This is one small glass. Its step scatters from glass to glass by 0.6 to 1.2 V, depending on the layer, so only the mean of many is a prediction. A state's shares are as the DFT code divides it among the atoms, and another division would give other shares.", "zero_of_the_shifts": "The blank only adds HfO₂ to HfO₂, which should shift nothing, yet its vacuum step lies 0.26 ± 0.05 V from that of the stack with no layer, for an unknown cause. So the zero of these shifts is unsure by about that much, and those from the blank were mostly more negative than the measured ones.", "threshold_shift_of_all_cells_V": {"mean": -0.624, "standard_error": 0.077, "cells": 123, "mean_from_the_stack_with_no_layer": -0.378}, "r2SCAN": {"vacuum_step_hafnia_less_silica_eV": -1.361, "slab_gap_eV": 3.412, "highest_filled_state_shares": {"O": 0.96, "Si": 0.0, "Hf": 0.04, "Sr": 0.0, "Sn": 0.0}, "lowest_empty_state_shares": {"O": 0.59, "Si": 0.04, "Hf": 0.08, "Sr": 0.03, "Sn": 0.27}, "threshold_shift_V": -0.257, "largest_force_left_eV_per_angstrom": 0.104, "dopants": {"Sn": {"effective_coordination_number": 4.81, "oxygen_bond_angstrom": 2.0, "share_of_its_oxygens_on_Si": 0.56, "share_of_its_oxygens_on_Hf": 0.5}, "Sr": {"effective_coordination_number": 5.9, "oxygen_bond_angstrom": 2.592, "share_of_its_oxygens_on_Si": 0.27, "share_of_its_oxygens_on_Hf": 0.73}}, "Si_O_Si_bridges": 42, "oxygens_on_one_Si": 12, "O_O_bonds": 0}, "structure_from_the_learned_potentials": {"cell_angstrom": [10.5, 10.5, 29.0], "elements": "O O O O Si O Si O O O O O Si O O Si Si Si O Si Si O O O Si O Si O O Si O O O Si O O O O O Si Si O O Si O O O O O Si Si O O O O O O Si Si O Si O O O Si Si O O Si O O Si O O Hf Hf O O O O O O O O O Hf Hf O Hf O Hf Hf Hf Hf O O Hf O Hf O O O O O O O O Hf Hf O Hf Hf Hf O O O Hf O O O O O O Hf O Hf O O O O O O Hf Hf O O O Hf O O O O Hf Hf O O O Sr O Sr O O Sn Sn O O Sr Sr O O O O Sn Sn", "tags": "10110000110111101011100100001110110111110001000101110100000011100101001011211212112221121211122221221211121222221122222121121111121221211112221211111111111111111111", "positions_angstrom": [[4.014, 8.145, 10.268], [8.443, 6.073, 7.753], [6.591, 6.612, 14.367], [5.017, 10.388, 11.454], [9.724, 2.888, 8.235], [2.887, 0.908, 7.939], [4.263, 3.494, 6.907], [10.034, 6.24, 5.743], [0.774, 9.38, 10.035], [1.404, 2.867, 12.629], [4.219, 4.968, 6.24], [7.748, 4.376, 9.914], [3.602, 1.765, 9.121], [6.077, 5.02, 12.371], [0.361, 7.875, 12.038], [7.697, 0.242, 5.764], [2.825, 2.369, 12.072], [8.454, 5.959, 6.12], [3.993, 3.493, 11.986], [0.545, 6.436, 11.199], [4.517, 5.01, 11.899], [3.634, 6.554, 8.102], [2.22, 6.694, 5.937], [3.4, 1.274, 13.11], [1.938, 1.7, 6.853], [7.77, 4.581, 5.53], [6.352, 8.117, 6.024], [4.83, 7.526, 5.88], [6.843, 1.885, 10.881], [5.99, 0.592, 10.38], [8.606, 5.156, 13.583], [3.028, 2.708, 6.151], [8.917, 8.753, 8.877], [8.86, 5.394, 9.211], [8.655, 2.882, 7.047], [9.043, 2.057, 9.453], [4.886, 8.289, 12.85], [4.376, 5.568, 10.389], [2.772, 1.785, 10.521], [8.118, 2.857, 10.554], [7.491, 9.409, 8.407], [9.236, 10.458, 5.321], [0.541, 7.594, 7.838], [1.016, 9.333, 11.642], [6.641, 9.567, 5.292], [3.904, 3.24, 8.499], [10.012, 4.357, 8.869], [6.9, 9.894, 9.811], [6.643, 8.289, 7.607], [3.448, 6.708, 9.719], [6.969, 5.162, 13.738], [2.576, 9.371, 12.006], [7.672, 0.173, 7.398], [0.249, 10.443, 12.57], [0.144, 10.117, 7.606], [0.609, 8.67, 5.437], [5.844, 3.1, 6.736], [0.024, 8.908, 8.686], [0.727, 7.261, 6.238], [7.322, 1.73, 5.212], [10.47, 0.444, 14.122], [9.632, 6.336, 10.336], [1.875, 6.519, 10.251], [1.306, 0.767, 5.681], [0.179, 10.134, 5.975], [4.14, 9.031, 11.645], [0.671, 2.4, 7.654], [5.674, 8.768, 20.076], [3.73, 6.478, 6.504], [7.495, 7.1, 5.478], [5.049, 1.084, 9.192], [7.357, 3.101, 6.119], [7.704, 9.883, 18.148], [2.129, 10.138, 18.489], [7.388, 7.094, 23.36], [5.626, 3.575, 19.491], [4.893, 1.696, 20.15], [8.536, 1.845, 23.788], [1.936, 1.753, 19.924], [8.862, 3.596, 21.975], [5.546, 4.093, 17.518], [5.055, 0.302, 18.044], [3.285, 5.341, 23.785], [0.888, 3.592, 21.782], [0.849, 8.844, 23.74], [6.325, 0.089, 19.498], [10.248, 5.587, 16.505], [8.537, 8.843, 23.788], [1.69, 3.872, 19.739], [6.136, 3.597, 21.775], [0.523, 0.344, 19.493], [2.341, 5.579, 14.371], [0.804, 2.401, 16.388], [7.388, 3.595, 23.361], [3.291, 8.848, 23.784], [6.095, 8.846, 23.729], [4.727, 8.847, 22.254], [5.995, 7.09, 17.912], [9.979, 8.845, 22.266], [3.29, 1.845, 23.784], [3.67, 6.695, 15.515], [3.607, 3.595, 21.967], [1.366, 0.617, 15.0], [3.638, 9.372, 15.338], [6.648, 3.919, 14.721], [3.612, 7.095, 21.975], [9.117, 4.002, 17.25], [4.727, 1.847, 22.254], [7.391, 0.094, 23.361], [0.846, 1.846, 23.742], [9.979, 1.846, 22.267], [2.141, 3.593, 23.364], [3.398, 1.254, 18.593], [2.008, 5.832, 19.738], [8.86, 7.098, 21.969], [6.091, 5.346, 23.732], [2.141, 7.095, 23.365], [6.138, 7.093, 21.773], [0.89, 7.098, 21.781], [4.984, 5.468, 20.12], [3.611, 0.098, 21.968], [9.881, 2.003, 20.119], [0.693, 6.893, 17.731], [2.146, 0.094, 23.366], [10.431, 1.128, 17.583], [6.642, 6.779, 19.794], [6.627, 8.94, 15.639], [3.25, 4.008, 15.232], [8.48, 7.248, 19.031], [0.843, 5.349, 23.733], [7.223, 2.193, 19.079], [8.533, 5.348, 23.784], [4.724, 5.344, 22.256], [8.79, 3.499, 19.142], [6.095, 1.848, 23.728], [1.094, 3.867, 17.779], [10.054, 5.049, 20.072], [7.569, 8.065, 17.263], [10.394, 8.933, 20.078], [8.864, 0.095, 21.975], [0.889, 0.094, 21.785], [6.138, 0.094, 21.775], [0.217, 6.949, 19.637], [9.975, 5.348, 22.26], [0.835, 6.74, 15.074], [7.357, 4.801, 19.639], [3.525, 3.48, 18.96], [8.988, 7.645, 13.895], [0.553, 4.189, 15.066], [7.591, 0.788, 16.109], [8.954, 2.993, 11.896], [0.662, 5.402, 12.448], [3.488, 0.779, 14.973], [10.16, 3.732, 13.214], [2.775, 1.776, 16.69], [8.84, 6.93, 16.207], [1.41, 8.868, 16.338], [3.718, 5.961, 17.99], [9.582, 9.836, 14.882], [5.282, 1.571, 15.407], [3.522, 5.882, 12.842], [9.83, 1.943, 14.446], [5.07, 7.968, 14.778], [5.059, 3.5, 15.749]]}, "structure_after_r2SCAN": {"cell_angstrom": [10.5, 10.5, 29.0], "elements": "O O O O Si O Si O O O O O Si O O Si Si Si O Si Si O O O Si O Si O O Si O O O Si O O O O O Si Si O O Si O O O O O Si Si O O O O O O Si Si O Si O O O Si Si O O Si O O Si O O Hf Hf O O O O O O O O O Hf Hf O Hf O Hf Hf Hf Hf O O Hf O Hf O O O O O O O O Hf Hf O Hf Hf Hf O O O Hf O O O O O O Hf O Hf O O O O O O Hf Hf O O O Hf O O O O Hf Hf O O O Sr O Sr O O Sn Sn O O Sr Sr O O O O Sn Sn", "tags": "10110000110111101011100100001110110111110001000101110100000011100101001011211212112221121211122221221211121222221122222121121111121221211112221211111111111111111111", "positions_angstrom": [[3.969, 8.172, 10.201], [8.443, 6.073, 7.753], [6.376, 6.337, 14.402], [4.952, 10.404, 11.392], [9.724, 2.888, 8.235], [2.887, 0.908, 7.939], [4.263, 3.494, 6.907], [10.034, 6.24, 5.743], [0.835, 9.338, 10.001], [1.302, 2.76, 12.45], [4.219, 4.968, 6.24], [7.715, 4.363, 9.853], [3.631, 1.75, 9.089], [6.082, 4.941, 12.258], [0.358, 7.819, 11.993], [7.697, 0.242, 5.764], [2.78, 2.356, 11.994], [8.454, 5.959, 6.12], [3.876, 3.547, 11.914], [0.541, 6.402, 11.137], [4.512, 5.018, 11.825], [3.634, 6.554, 8.102], [2.22, 6.694, 5.937], [3.389, 1.32, 13.057], [1.938, 1.7, 6.853], [7.77, 4.581, 5.53], [6.352, 8.117, 6.024], [4.83, 7.526, 5.88], [6.778, 1.885, 10.818], [5.957, 0.576, 10.332], [8.576, 5.118, 13.56], [3.028, 2.708, 6.151], [8.919, 8.763, 8.895], [8.842, 5.382, 9.192], [8.655, 2.882, 7.047], [9.029, 2.057, 9.443], [5.005, 8.253, 12.709], [4.405, 5.591, 10.324], [2.807, 1.73, 10.474], [8.053, 2.849, 10.501], [7.491, 9.409, 8.407], [9.236, 10.458, 5.321], [0.541, 7.594, 7.838], [1.03, 9.271, 11.607], [6.641, 9.567, 5.292], [3.904, 3.24, 8.499], [10.012, 4.357, 8.869], [6.894, 9.872, 9.82], [6.643, 8.289, 7.607], [3.437, 6.716, 9.693], [6.932, 4.999, 13.662], [2.578, 9.295, 12.048], [7.672, 0.173, 7.398], [0.202, 10.406, 12.423], [0.144, 10.117, 7.606], [0.609, 8.67, 5.437], [5.844, 3.1, 6.736], [0.024, 8.908, 8.686], [0.727, 7.261, 6.238], [7.322, 1.73, 5.212], [10.373, 0.353, 13.97], [9.6, 6.324, 10.321], [1.869, 6.5, 10.198], [1.306, 0.767, 5.681], [0.179, 10.134, 5.975], [4.136, 9.011, 11.596], [0.671, 2.4, 7.654], [5.492, 8.55, 19.817], [3.73, 6.478, 6.504], [7.495, 7.1, 5.478], [5.072, 1.049, 9.096], [7.357, 3.101, 6.119], [7.535, 9.726, 17.929], [1.88, 10.021, 18.133], [7.214, 6.891, 23.076], [5.518, 3.383, 19.202], [4.767, 1.506, 19.863], [8.362, 1.642, 23.504], [1.759, 1.546, 19.687], [8.688, 3.393, 21.691], [5.426, 4.029, 17.276], [4.767, -0.024, 17.834], [3.111, 5.138, 23.501], [0.714, 3.389, 21.498], [0.675, 8.641, 23.456], [6.101, -0.135, 19.228], [10.055, 5.526, 16.162], [8.363, 8.64, 23.504], [1.566, 3.686, 19.532], [5.962, 3.394, 21.491], [0.323, 0.164, 19.211], [2.263, 5.51, 14.168], [0.605, 2.268, 16.197], [7.214, 3.392, 23.077], [3.117, 8.645, 23.5], [5.921, 8.643, 23.445], [4.553, 8.644, 21.971], [5.842, 6.936, 17.647], [9.805, 8.642, 21.982], [3.116, 1.642, 23.5], [3.416, 6.729, 15.379], [3.433, 3.392, 21.683], [1.254, 0.441, 14.862], [3.562, 9.285, 15.087], [6.65, 3.636, 14.488], [3.438, 6.892, 21.691], [8.981, 3.872, 16.879], [4.553, 1.644, 21.97], [7.217, -0.11, 23.077], [0.672, 1.643, 23.459], [9.805, 1.643, 21.983], [1.967, 3.39, 23.081], [3.216, 1.103, 18.354], [1.865, 5.642, 19.487], [8.686, 6.895, 21.686], [5.916, 5.142, 23.448], [1.967, 6.892, 23.081], [5.964, 6.89, 21.489], [0.716, 6.894, 21.497], [4.853, 5.269, 19.838], [3.436, -0.106, 21.684], [9.69, 1.816, 19.848], [0.562, 6.669, 17.462], [1.971, -0.109, 23.082], [10.119, 1.018, 17.33], [6.488, 6.564, 19.514], [6.542, 8.809, 15.372], [3.269, 4.012, 15.022], [8.333, 7.043, 18.741], [0.669, 5.146, 23.449], [7.08, 2.031, 18.649], [8.359, 5.144, 23.5], [4.55, 5.141, 21.973], [8.68, 3.313, 18.778], [5.921, 1.644, 23.444], [0.867, 3.612, 17.661], [9.896, 4.857, 19.8], [7.414, 7.934, 17.024], [10.231, 8.74, 19.79], [8.689, -0.108, 21.691], [0.715, -0.109, 21.501], [5.964, -0.109, 21.491], [0.057, 6.746, 19.362], [9.801, 5.145, 21.976], [0.7, 6.62, 14.801], [7.246, 4.591, 19.351], [3.393, 3.282, 18.708], [8.647, 7.706, 13.648], [0.548, 4.076, 14.891], [7.585, 0.749, 15.97], [8.815, 2.973, 11.884], [0.695, 5.302, 12.316], [3.38, 0.692, 14.872], [10.127, 3.673, 13.096], [2.615, 1.733, 16.482], [8.738, 6.945, 15.915], [1.391, 8.62, 16.063], [3.563, 5.749, 17.728], [9.391, 9.781, 14.642], [5.182, 1.427, 15.356], [3.56, 5.95, 12.752], [9.787, 1.871, 14.313], [4.942, 7.834, 14.635], [5.029, 3.369, 15.522]]}, "run_times": ["melt and quench of 2 cells with the learned potential PET-MAD, 64 runs (164 atoms): 2,154 to 6,388 s each on 4 vCPUs (AMD EPYC, Intel Xeon).", "r²SCAN relaxation, 127 runs (164 atoms): 113 to 1,072 s each on 16 vCPUs (AMD EPYC, Intel Xeon).", "HSE06 single point, 3 runs (164 atoms): 432 to 1,224 s each on 16 vCPUs (AMD EPYC, Intel Xeon)."]}